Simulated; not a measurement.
{"formula": "Sc6Au2ON", "space_group": "Fm-3m", "property": "Mössbauer parameters", "of": {"nucleus": "197Au"}, "method": {"name": "r²SCAN", "program": "dft", "known_error": "In our tests on ten salts, and no alloy, its splittings missed the measured ones by 0.4 mm/s on average, and by as much where they were small."}, "notes": ["The parameters are for atoms at rest. They are calculated with harder PAW data than usual. Velocities are for the γ ray of 77.3 keV.", "The line was fitted to shifts from −1.47 to +2.45 mm/s, so one outside that range may be further off.", "The values leave out spin–orbit coupling."], "values": {"sites": {"Au": {"isomer_shift_mm_per_s": null, "quadrupole_splitting_mm_per_s": 0}}}, "structure": {"cell": {"a": 8.735}, "sites": [["Sc", "24e", 0.2521, 0, 0], ["Au", "8c", 0.25, 0.25, 0.25], ["O", "4a", 0, 0, 0], ["N", "4b", 0.5, 0.5, 0.5]], "relaxed_in": "r²SCAN", "starting_structure": "a calculated one from the Alexandria database"}, "ground_state": {"method": "r²SCAN", "program": "dft", "energy_above_hull_meV_per_atom": 32, "magnetic_order": "none"}, "notes_on_the_results": {"notes": ["At Au the isomer shift comes out as +4.61 mm/s.", "By Löwdin's projections, Au's d orbitals hold 9.52 electrons. These counts move charge from anions to cations, so they compare only between sites with like neighbours, and to about 0.03 electron.", "The isomer shift is against a source in Pt, from the density at the nucleus by a straight line that is fitted to the measured shifts of 12 sites. It misses those by nearly a fifth of their range, so the shift isn't given as a value."]}, "run_times": {"this_property": ["r²SCAN single point with electric field gradients, 2 runs (10 atoms, 800 eV cutoff): 30 s (11×11×11 k-mesh) and 43 s (13×13×13 k-mesh) on 4 vCPUs (AMD EPYC).", "r²SCAN single point (10 atoms, 8×8×8 k-mesh): 12 s on 4 vCPUs (AMD EPYC).", "Together these used 5.7 vCPU-minutes."]}}